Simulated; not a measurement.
{"formula": "Ti2ZnO", "space_group": "Cmcm", "property": "electric field gradients and quadrupole couplings", "method": {"name": "r²SCAN", "program": "dft", "known_error": "In our tests on 74 crystals, none a known magnet or with a U, 83 quadrupole couplings lay typically 10% from the measured ones, but small ones can be far off, and in four salts with nearly degenerate d orbitals Fe's Mössbauer splittings were mostly 1.6 to 3 times too large."}, "notes": ["The gradients are for atoms at rest. Vzz is the tensor's principal value of largest size. A coupling is the size of eQVzz/h, for the isotope's tabulated quadrupole moment Q (Stone, IAEA, INDC(NDS)-0833, 2021). A site's number counts its element's sites in the structure's order.", "The gradients are those of the magnetic state, whose order, uneven filling of the orbitals or slight distortion can give a site a gradient or an asymmetry that the structure's symmetry forbids. Where it makes a site's atoms differ, the largest is given. An NQR line leaves out the hyperfine field of that order, which would split it."], "caution": "Some of these results are doubtful; see the notes after them.", "structure": {"cell": {"a": 2.912, "b": 16.799, "c": 4.092}, "sites": [["Ti", "4c", 0, 0.1093, 0.25], ["Ti", "4c", 0, 0.2999, 0.25], ["Zn", "4c", 0, 0.46, 0.25], ["O", "4c", 0, 0.7036, 0.25]], "relaxed_in": "r²SCAN", "starting_structure": "a calculated one, made by putting other elements into a structure from the Materials Project or the Crystallography Open Database and relaxing it with the learned potential PET-OMat"}, "values": {"sites": {"Ti1": {"Vzz_1e21_V_per_m2": -1.69, "asymmetry": 0.75, "isotope": "49Ti", "quadrupole_coupling_size_MHz": 10.1, "highest_NQR_line_MHz": 2.04}, "Ti2": {"Vzz_1e21_V_per_m2": -0.66, "asymmetry": 0.14, "isotope": "49Ti", "quadrupole_coupling_size_MHz": 3.92, "highest_NQR_line_MHz": 0.838}, "Zn": {"Vzz_1e21_V_per_m2": 5.1, "asymmetry": 0.16, "Vzz_axis": "along a", "isotope": "67Zn", "quadrupole_coupling_size_MHz": 15.0, "highest_NQR_line_MHz": 4.49}, "O": {"Vzz_1e21_V_per_m2": -1.5, "asymmetry": 0.55, "isotope": "17O", "quadrupole_coupling_size_MHz": 0.931, "highest_NQR_line_MHz": 0.265}}}, "ground_state": {"method": "r²SCAN", "program": "dft", "energy_above_hull_meV_per_atom": 97, "magnetic_order": "antiferromagnetic", "kind_of_order_is_decided_in_this_method": false}, "notes_on_the_results": {"notes": ["At Ti1, Ti2 and O, a coarser mesh of k-points may change the gradient by up to a quarter, or by 0.04 × 10²¹ V/m² where it is small.", "The remaining notes are on the crystal's structure and ground state.", "The magnetic order is undecided, since the lowest states are too close to rank with confidence. DFT often gives a metal weak moments that the real one lacks, so this one's may not be real."]}, "run_times": {"this_property": ["r²SCAN single point with electric field gradients, 2 runs (16 atoms, spin-polarised): 48 s (432 k-points) and 77 s (936 k-points) on 16 vCPUs (AMD EPYC)."]}}